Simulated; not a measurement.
{"formula": "Sr2PdPtO6", "space_group": "R-3", "property": "phonon spectrum", "method": {"name": "harmonic phonons by finite displacements in r²SCAN", "program": "The DFT code for the forces and phonopy 4.13 for the interpolation, with our own scripts for the force constants and sums", "known_error": "In our tests of r²SCAN on insulators without moments, the highest optical frequency at Γ, without any longitudinal shift, was typically 1.3% from the measured one (91 crystals) and the entropy at 298 K 1.2% (62), with nine in ten within about 6 and 4%, but one soft polar mode was 30% too low."}, "notes": ["The force constants are from frozen waves at 4 distinct wavevectors, on a superlattice that is at least 10 Å across.", "The LO–TO splitting is from Born charges and ε∞ found by perturbation theory with r²SCAN.", "The sums over the modes are given whether or not the crystal survives to each temperature, and leave out anharmonicity and thermal expansion.", "An instability between the calculated wavevectors could be missed, as could a weak one to a uniform strain.", "The Debye temperature is that of a Debye spectrum with the same mean frequency, and can lie far from the usual one, which rests on the sound waves.", "The dispersion's lines are in the reciprocal axes of the conventional cell, and run from Γ up to the wave that doubles the primitive cell. A point with * is interpolated, which is least sure for the lowest branches, and can make a real mode imaginary. At ζ = 0 the longitudinal modes have their shift for that direction.", "Wavevectors q are in the reciprocal axes of the conventional cell.", "The values leave out spin–orbit coupling."], "caution": "The crystal's structure or ground state is in some doubt; see the notes after the results.", "values": {"has_imaginary_modes": false, "highest_frequency_cm-1": 616, "optical_frequencies_at_gamma_cm-1": [73, 74, 74, 87, 87, 130, 130, 166, 166, 177, 177, 230, 238, 238, 245, 351, 440, 440, 470, 470, 478, 536, 554, 554, 599, 599, 608], "frequencies_at_zone_boundary_cm-1": {"q = (1/2, 0, 1/2)": [59, 81, 87, 92, 98, 106, 116, 126, 129, 134, 163, 174, 192, 194, 196, 210, 221, 225, 423, 433, 454, 462, 466, 482, 546, 563, 564, 593, 599, 612], "q = (0, 1/2, 1)": [74, 83, 99, 104, 109, 110, 122, 126, 135, 137, 159, 164, 172, 185, 204, 206, 242, 256, 389, 408, 453, 474, 479, 491, 543, 544, 551, 599, 604, 608], "q = (0, 0, 3/2)": [83, 83, 95, 95, 106, 109, 140, 140, 157, 157, 166, 195, 195, 203, 223, 227, 227, 243, 420, 436, 448, 448, 462, 462, 545, 562, 562, 601, 601, 603]}, "dispersion_cm-1": {"(ζ, 0, 0)": {"ζ = 0": [0, 0, 0, 73, 74, 74, 87, 112, 130, 130, 165, 168, 177, 177, 230, 238, 245, 254, 351, 440, 440, 470, 476, 478, 536, 554, 599, 599, 599, 608], "ζ = 3/4*": [75, 82, 88, 99, 104, 111, 122, 134, 146, 148, 158, 173, 184, 189, 219, 225, 230, 239, 395, 439, 451, 457, 467, 481, 543, 555, 562, 600, 601, 608], "ζ = 3/2": [74, 83, 99, 104, 109, 110, 122, 126, 135, 137, 159, 164, 172, 185, 204, 206, 242, 256, 389, 408, 453, 474, 479, 491, 543, 544, 551, 599, 604, 608]}, "(ζ, ζ, 0)": {"ζ = 0": [0, 0, 0, 73, 74, 74, 87, 112, 130, 130, 165, 168, 177, 177, 230, 238, 245, 254, 351, 440, 440, 470, 476, 478, 536, 554, 599, 599, 599, 608], "ζ = 1/3*": [59, 68, 93, 101, 103, 114, 120, 122, 139, 147, 154, 166, 179, 192, 198, 222, 226, 232, 405, 419, 457, 469, 478, 487, 542, 550, 556, 596, 603, 611], "ζ = 1/2": [74, 83, 99, 104, 109, 110, 122, 126, 135, 137, 159, 164, 172, 185, 204, 206, 242, 256, 389, 408, 453, 474, 479, 491, 543, 544, 551, 599, 604, 608]}, "(0, 0, ζ)": {"ζ = 0": [0, 0, 0, 74, 74, 87, 87, 111, 130, 143, 165, 165, 177, 177, 230, 238, 238, 247, 351, 440, 440, 470, 470, 481, 554, 554, 580, 599, 599, 608], "ζ = 3/4*": [57, 57, 85, 85, 99, 112, 117, 117, 127, 164, 164, 174, 181, 181, 234, 234, 235, 241, 376, 444, 444, 467, 467, 468, 556, 556, 561, 601, 601, 607], "ζ = 3/2": [83, 83, 95, 95, 106, 109, 140, 140, 157, 157, 166, 195, 195, 203, 223, 227, 227, 243, 420, 436, 448, 448, 462, 462, 545, 562, 562, 601, 601, 603]}}, "density_of_states": {"bin_width_cm-1": 40, "percent_of_modes": [0, 6, 15, 14, 11, 10, 3, 0, 0, 2, 4, 11, 3, 8, 4, 7]}, "mean_frequency_cm-1": 294, "mean_frequency_by_element_cm-1": {"Sr": 143, "Pd": 228, "Pt": 177, "O": 375}, "debye_temperature_of_the_mean_frequency_K": 563, "widest_gap_cm-1": 95, "branch_groups": [{"branches": 18, "range_cm-1": [0, 256], "kinetic_energy_percent": {"O": 37, "Sr": 32, "Pt": 15, "Pd": 15}}, {"branches": 6, "range_cm-1": [351, 491], "kinetic_energy_percent": {"O": 93}}, {"branches": 6, "range_cm-1": [536, 616], "kinetic_energy_percent": {"O": 96}}], "zero_point_energy_meV_per_atom": 54.6, "vibrational_free_energy_meV_per_atom": {"50 K": 54, "100 K": 52, "200 K": 39, "298 K": 17, "600 K": -87, "1000 K": -283}, "vibrational_entropy_J_per_K_mol_atoms": {"50 K": 2.3, "100 K": 7.7, "200 K": 17.3, "298 K": 24.9, "600 K": 40.4, "1000 K": 52.7}, "isochoric_heat_capacity_J_per_K_mol_atoms": {"50 K": 5.0, "100 K": 10.8, "200 K": 17.1, "298 K": 20.4, "600 K": 23.6, "1000 K": 24.4}, "isochoric_specific_heat_at_298_K_J_per_g_K": 0.356, "mean_on_site_force_constant_N_per_m": {"Sr": 129, "Pd": 400, "Pt": 499, "O": 167}, "rms_displacement_along_one_axis_at_298_K_Å": {"Sr": 0.082, "Pd": 0.056, "Pt": 0.055, "O": 0.129}, "rms_displacement_along_one_axis_at_0_K_Å": {"Sr": 0.04, "Pd": 0.03, "Pt": 0.026, "O": 0.068}, "rms_displacement_by_axis_at_298_K_Å": {"Sr": {"c": 0.086, "perpendicular to c": 0.08}, "Pd": {"c": 0.056, "perpendicular to c": 0.056}, "Pt": {"c": 0.055, "perpendicular to c": 0.055}, "O": {"c": 0.163, "perpendicular to c": 0.108}}}, "structure": {"cell": {"a": 5.715, "c": 13.176}, "sites": [["Sr", "6c", 0, 0, 0.2501], ["Pd", "3a", 0, 0, 0], ["Pt", "3b", 0, 0, 0.5], ["O", "18f", 0.0026, 0.4229, 0.2498]], "relaxed_in": "r²SCAN", "starting_structure": "a calculated one from the Alexandria database"}, "ground_state": {"method": "r²SCAN", "program": "dft", "energy_above_hull_meV_per_atom": 55, "magnetic_order": "none"}, "notes_on_the_results": {"notes": ["The optical frequencies at Γ are without the shift of the longitudinal modes, which takes none above the highest.", "The zone's boundary is listed only where a wave doubles the cell. The softest mode there has 93% of its kinetic energy on O. O moves furthest.", "The remaining notes are on the crystal's structure and ground state.", "The crystal's relaxation began in space group R3 with 10 atoms in the primitive cell, and ended within 0.03 Å of the higher symmetry of space group R-3.", "In r²SCAN, a gap as narrow as this crystal's is often half the real one, or less."]}, "run_times": {"this_property": ["r²SCAN single point (10 atoms, 8×8×8 k-mesh): 48 s on 4 vCPUs (Intel Xeon).", "r²SCAN single point, 50 runs: from 13 s (10 atoms, 8×8×8 k-mesh) to 94 s (20 atoms, 256 k-points) on 16 vCPUs, summing to 38 min.", "r²SCAN DFPT permittivity and Born charges with their ground state (10 atoms, 7×7×7 k-mesh, further k-points of its own for the field's response): 1.9 min on 16 vCPUs (Intel Xeon).", "phonopy, phonon spectrum and thermal properties from given force constants (10 atoms): 3 s on 4 vCPUs (AMD EPYC).", "phonopy, phonon density of states from given force constants (10 atoms): 2 s on 4 vCPUs (AMD EPYC).", "phonopy, phonon dispersion from given force constants (10 atoms): 2 s on 4 vCPUs (AMD EPYC).", "Together these used 11 vCPU-hours."]}}